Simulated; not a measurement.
{"formula": "Y2ZnAl2", "space_group": "C2/m", "property": "magnetic ground state among collinear orders", "method": {"name": "r²SCAN", "program": "dft", "known_error": "On metals with no moment on V to Ni or in an f shell in our tests, it told rightly whether a magnet has a net moment or is an antiferromagnet in 4 of 7, gave moments to 7 of 18 that have no magnetic order, and made weak magnets' moments several times too large. Its competing phases and elements may have used any of our builds. Put on one zero, their energies agreed within 0.13 meV per atom in nine of ten, but about one magnetic run in fifty ended in another state."}, "notes": ["The moments are spins alone, and a site's is that within a sphere whose radius is about 0.4 of its atom's shortest bond.", "A label such as Y1 counts that element's sites, in the structure's order.", "The polarisation is averaged over about 0.1 eV.", "r²SCAN can give a metal moments that are too large, or that the real one lacks, and can choose the wrong order."], "caution": "Some of these results are doubtful; see the notes after them.", "structure": {"cell": {"a": 10.749, "b": 4.436, "c": 10.557, "beta": 117.63}, "sites": [["Y", "4i", 0.0127, 0, 0.3302], ["Y", "4i", 0.1842, 0, 0.0974], ["Zn", "4i", 0.2738, 0, 0.653], ["Al", "4i", 0.3579, 0, 0.4366], ["Al", "4i", 0.4864, 0, 0.119]], "relaxed_in": "r²SCAN", "starting_structure": "a calculated one from the Alexandria database"}, "values": {"magnetic_order": "ferromagnetic", "kind_of_order_is_decided_in_this_method": false, "net_moment_μB_per_formula_unit": 0.56, "magnetisation_T": 0.059, "site_moments_μB": {"Y1": 0.06, "Y2": 0.15}, "spin_polarisation_at_fermi_level_percent": 31, "list_of_orders": [{"order": "parallel spins", "energy_meV_per_magnetic_atom": 0}, {"order": "spins opposed in all of the Y2–Y2 pairs at 8.05 Å", "energy_meV_per_magnetic_atom": 0.9}, {"order": "no moments", "energy_meV_per_magnetic_atom": 42}]}, "ground_state": {"method": "r²SCAN", "program": "dft", "energy_above_hull_meV_per_atom": 0}, "notes_on_the_results": {"notes": ["By their coarse meshes of k-points, the list's energies can be several meV off.", "The magnetic order is undecided, since the lowest states are too close to rank with confidence. One of them has opposed spins and no net moment, and the values are for another.", "This is the lowest state found from 14 collinear starts. The list's distances and energies, per magnetic atom, are from rougher runs with fewer k-points, on the structure relaxed from parallel spins. With the two compared states relaxed and with the full k-points, the best other state lies 1.1 meV per magnetic atom higher. Most of the moment lies outside the spheres of the atoms that count as magnetic, so these energies aren't couplings between those atoms' spins. The atoms that count as magnetic here are half of the Y."]}}